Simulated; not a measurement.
{"formula": "BaMg3", "space_group": "Fm-3m", "property": "relaxed structure and formation energy", "method": {"name": "r²SCAN", "program": "dft", "known_error": "On alloys and other crystals with few anions or none in our tests, it missed measured formation enthalpies by 0.05 eV per atom and volumes by 1.5% on average. Its competing phases and elements may have used any of our builds. Put on one zero, their energies agreed within 0.13 meV per atom in nine of ten, but about one magnetic run in fifty ended in another state."}, "notes": ["A learned potential took the relaxation's first steps, and DFT finished it. No distortion of lower symmetry was looked for, except any that an order of spins or orbitals brings, so the crystal may be unstable against one.", "The hull is built from a list of measured and predicted phases of these elements, in the same method. Most of those were relaxed by a learned potential and then loosely by DFT, which in a few left the potential's cell as it was.", "The states at the Fermi level are averaged over about 0.1 eV.", "A label such as Mg1 counts that element's sites, in the structure's order.", "The formation energy is relative to bcc Ba and hcp Mg.", "The relaxed crystal is itself among the listed phases, one from the Materials Project."], "structure": {"cell": {"a": 7.871}, "sites": [["Ba", "4a", 0, 0, 0], ["Mg", "4b", 0.5, 0.5, 0.5], ["Mg", "8c", 0.25, 0.25, 0.25]], "relaxed_in": "r²SCAN", "before_relaxation": {"source": "a calculated one from the Alexandria database", "space_group": "Fm-3m", "cell": {"a": 7.871}, "sites": [["Ba", "4a", 0, 0, 0], ["Mg", "4b", 0.5, 0.5, 0.5], ["Mg", "8c", 0.25, 0.25, 0.25]]}}, "values": {"formation_energy_eV_per_atom": -0.006, "energy_above_hull_meV_per_atom": 82, "cohesive_energy_eV_per_atom": 1.8, "band_gap_eV": 0.0, "states_at_fermi_level_per_eV_per_atom": 0.62, "unenhanced_sommerfeld_coefficient_mJ_per_K2_per_mol_of_atoms": 1.46, "density_g_per_cm3": 2.86, "volume_Å3_per_atom": 30.48, "magnetic_order": "none", "dimensions_of_bonding": 3, "is_polar": false, "nearest_neighbours_Å": {"Ba–Mg": 3.41, "Mg–Mg": 3.41}, "neighbours": {"Ba": "14 Mg (8 at 3.41 and 6 at 3.94 Å)", "Mg1": "8 Mg at 3.41 Å and 6 Ba at 3.94 Å", "Mg2": "4 Ba at 3.41 Å and 4 Mg at 3.41 Å"}, "lowest_mixture_of_other_formulas": [{"formula": "Ba6Mg23", "space_group": "Fm-3m", "share_of_atoms": 0.659, "formation_energy_eV_per_atom": -0.084, "structure_is_from": "the Materials Project"}, {"formula": "BaMg2", "space_group": "P6_3/mmc", "share_of_atoms": 0.341, "formation_energy_eV_per_atom": -0.097, "structure_is_from": "the Materials Project"}], "energy_above_that_mixture_meV_per_atom": 82}, "notes_on_the_results": {"notes": ["Another structure of this formula, one from Alexandria in space group Cmcm, lies 10 meV per atom below the crystal. That structure has a formation energy of −0.016 eV per atom and 32.6 Å³ per atom, and is listed with 8 atoms in its primitive cell. On its own mesh of k-points, that structure's gap is zero in r²SCAN.", "No moments survive from a start with parallel spins."]}, "run_times": {"relaxation_and_ground_state": ["The learned potential PET-MAD, first guess at the structure, which DFT may not use (4 atoms): 14 s on 4 vCPUs (AMD EPYC).", "r²SCAN single point, 3 runs (4 atoms): from 6 s (4×4×4 k-mesh, spin-polarised) to 9 s (7×7×7 k-mesh, spin-polarised, light settings) on 4 vCPUs (AMD EPYC), summing to 22 s.", "r²SCAN relaxation, 2 runs (4 atoms, 4 steps): 9 s (7×7×7 k-mesh) and 19 s (12×12×12 k-mesh) on 4 vCPUs (AMD EPYC).", "r²SCAN single point with band energies (4 atoms, 7×7×7 k-mesh, bands at 72 k-points): 11 s on 4 vCPUs (AMD EPYC).", "Together these used 5.0 vCPU-minutes."]}}